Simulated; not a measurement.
{"formula": "La5Zn4", "space_group": "C2/m", "property": "magnetic moments under pressure", "method": {"name": "r²SCAN, from cells of slightly less and more volume with the shape and atoms relaxed, at 0 K", "program": "dft", "known_error": "In our tests of r²SCAN on three strongly magnetic metals, the net moment's fall with pressure was within 12% of the measured one in two of them, but three times too small in YFe₂, and in 29 crystals whose d ln m/d ln V was 1 or more, another meta-GGA found no magnetic order in half, and typically differed by a factor of two in the rest."}, "caution": "Some of these results are doubtful; see the notes after them.", "structure": {"cell": {"a": 12.639, "b": 3.956, "c": 11.078, "beta": 110.31}, "sites": [["La", "2a", 0, 0, 0], ["La", "4i", 0.1235, 0, 0.3882], ["La", "4i", 0.2395, 0, 0.8309], ["Zn", "4i", 0.4072, 0, 0.3984], ["Zn", "4i", 0.457, 0, 0.1875]], "relaxed_in": "r²SCAN", "starting_structure": "a calculated one from the Alexandria database"}, "values": {"log_moment_slope_with_log_volume": 2.16, "hydrostatic_bulk_modulus_GPa": 36.5}, "ground_state": {"method": "r²SCAN", "program": "dft", "energy_above_hull_meV_per_atom": 67, "magnetic_order": "antiferromagnetic"}, "notes_on_the_results": {"notes": ["With 2% less and more volume (steps of 0.02 in ln V), and the shape and atoms relaxed, in the same magnetic order, the pressure changes by +0.75 and −0.71 GPa, which is a bulk modulus of 36.5 GPa. Each 1% of volume changes a by 0.31%, b by 0.42% and c by 0.21%, and the angles too.", "The integral of the spin density's size, which is 0.25 μB per atom, changes by −4.76% when squeezed and by +3.89% when stretched, so d ln m/d ln V is 2.16.", "Its elastic constants didn't settle whether the structure is mechanically stable, and these results are for it with its symmetry kept.", "The remaining notes are on the crystal's structure and ground state.", "DFT often gives a metal weak moments that the real one lacks, so this one's may not be real.", "In its magnetic order, a distortion strains the crystal by up to 0.2% and shifts atoms by up to 0.01 Å, which is averaged out in the structure that is given."]}, "run_times": {"this_property": ["r²SCAN relaxation in a fixed cell, 11 runs (18 atoms, 192 k-points, spin-polarised): from 2.5 min (2 steps) to 5.7 min (4 steps) on 16 vCPUs, summing to 42 min."]}}